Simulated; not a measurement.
{"formula": "HfV5Ga6", "space_group": "Cmmm", "property": "orbital make-up of the electronic states", "method": {"name": "r²SCAN, with Löwdin's projections of the states", "program": "our DFT code", "known_error": "In our tests on 61 crystals, our DFT code and VASP agreed within 0.05 eV on a centre and 1 point on a share nine times in ten, but another choice of orbitals often changes a share by 10 to 60% of itself, and typically moves a centre by 0.1 eV, or by 0.3 for an early metal's d and 0.7 for a metal's p."}, "notes": ["Our DFT code projects the states on free atoms' orbitals, made orthogonal by Löwdin's method, and our own script averages over energy, so counts and shares are approximate.", "A shell's centre is the mean energy of the middle 80% of its filled states, over all its element's atoms, and its marks are the means around their 10% and 90% points. Its count includes its share of the bonds, so a formally empty shell has one too.", "Energies are from the Fermi level, and states are counted down to −17 eV. A shell may have gaps between its marks, so its centre is a mean and needn't be a level. Weight in a distant band can pull a mark far out, and the centre too.", "Densities of states are of both spins, and are converged to about 5%, except beside narrow peaks and in dips. Those at the Fermi level are averaged over about 0.1 eV, so beside a steep edge they take in its tail.", "The rest of the states lies in shells that aren't named, such as most elements' outer s, or in no orbital, as between the atoms. Most metals' empty p shells aren't projected on, so their neighbours' counts and shares take in part of that weight.", "These states are calculated without spin–orbit coupling, which would split Hf 5d.", "The remaining notes are on the crystal's structure and ground state.", "r²SCAN's large moments on V made several metals' volumes over 5% too large in our tests."], "caution": "The crystal's structure or ground state is in some doubt; see the notes after the results.", "values": {"filled_shells": {"Hf 5d": {"electrons_per_atom": 3.3, "centre_eV": -2.63, "lower_mark_eV": -6.8, "upper_mark_eV": -0.6}, "V 3d": {"electrons_per_atom": 3.9, "centre_eV": -1.92, "lower_mark_eV": -4.3, "upper_mark_eV": -0.6}, "Ga 4s": {"electrons_per_atom": 1.1, "centre_eV": -7.45, "lower_mark_eV": -10.2, "upper_mark_eV": -3.8}, "Ga 4p": {"electrons_per_atom": 2.4, "centre_eV": -3.83, "lower_mark_eV": -8.3, "upper_mark_eV": -1.4}}, "states_at_the_fermi_level_per_eV_per_atom": 0.4, "mean_states_per_eV_per_atom_in_ranges_from_the_fermi_level": {"−1.5 to 0 eV": 0.56, "−0.3 to 0 eV": 0.41, "0 to 0.3 eV": 0.54, "0 to 1.5 eV": 0.87}, "shares_at_the_fermi_level_percent": {"V 3d": 68, "Ga 4p": 15, "Hf 5d": 9, "Ga 4s": 3, "the rest": 6}, "states_at_the_fermi_level_per_eV_per_atom_of_its_element": {"Hf 5d": 0.42, "V 3d": 0.66, "Ga 4s": 0.025, "Ga 4p": 0.12}}, "structure": {"cell": {"a": 3.946, "b": 11.576, "c": 7.865}, "sites": [["Hf", "2a", 0, 0, 0], ["V", "2d", 0, 0, 0.5], ["V", "4i", 0, 0.3211, 0], ["V", "4j", 0, 0.3306, 0.5], ["Ga", "4l", 0, 0.5, 0.2555], ["Ga", "8n", 0, 0.1678, 0.256]], "relaxed_in": "r²SCAN", "starting_structure": "a calculated one from the Alexandria database"}, "ground_state": {"method": "r²SCAN", "program": "our DFT code", "energy_above_hull_meV_per_atom": 67, "magnetic_order": "antiferromagnetic"}, "notes_on_the_results": {"notes": ["Within 1.5 eV of the Fermi level the density of states, per eV and atom and averaged over about 0.1 eV, is highest (1.38) at +1.15 eV. Within 1.5 eV of the Fermi level it is lowest (0.40) at −0.55 eV.", "The remaining notes are on the crystal's structure and ground state.", "Only some starts reach its moments, and DFT often gives such a metal moments that the real one lacks, so this one's may not be real."]}, "run_times": {"this_property": ["Our DFT code, r²SCAN single point with density of states (24 atoms, 135 k-points, 918-point k-mesh for the density of states, spin-polarised): 3.1 min on 16 vCPUs (Intel Xeon)."]}}